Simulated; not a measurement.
{"subject": "Diffusion of one Ni adatom on Mo(110)", "series": ["Adatoms on Mo(110), in which the adatom changes", "Ni adatoms on metals' bcc (110) faces, in which the substrate's metal changes"], "substrate": "The cell has Mo₆₄ and one adatom, in 10.89 × 10.89 Å at 109°, and is 22.2 Å high. It was cut from the bcc crystal (a = 3.143 Å in r²SCAN+rVV10), with close-packed rows along x, and its lowest 32 atoms are held. The clean slab was relaxed in each semilocal method, also from one random shake, which found nothing lower by over 0.02 eV. No other reconstruction was tried, whatever the real face does.", "method": {"r²SCAN+rVV10": "Plane-wave PAW in the DFT code, with a cutoff of 510 eV (the middle of a smooth one), 3 × 3 k-points centred on Γ, Gaussian smearing of 0.15 eV extrapolated to zero, and a dipole correction. Sites and saddles were run without spin, unless a test of each found a lower magnetic state. Each site and saddle is converged to 0.03 eV/Å on DFT's own forces, and each saddle's DFT curvature along its path is negative or nearly zero, unless a doubt says otherwise. Forces had an SCF tolerance of 1e-6 eV an atom, which is looser than the default. Each energy had the default, and the program's search for lower electronic states.", "PBEsol": "Converged in the same way at its own lattice constant (-0.4%), with a cutoff of 420 eV. Its points began at r²SCAN+rVV10's, and it had no search of its own for other sites or paths.", "RPBE": "Converged in the same way at its own lattice constant (+1.0%), with a cutoff of 420 eV. Its points began at r²SCAN+rVV10's, and it had no search of its own for other sites or paths.", "search": "The learned potential PET-OMat-S v1.0.0, corrected to this case's 10 r²SCAN+rVV10 points, proposed the structures. From 6 unlike places it found 1 site and traced 2 paths between sites, and 1 exchange with one surface atom, of which DFT followed the lowest if it came within about 0.6 eV of the hops. Every energy here is DFT's, but which sites a saddle joins, and the stability of each point in other directions, rest on that corrected potential. An exchange that DFT didn't follow can still end far below the adatom's lowest site.", "left_out": "The energies have no zero-point or thermal part, and no spin–orbit coupling. The cell is neutral, and the surface has no defects but those named."}, "known_errors": ["Against 87 measured barriers on flat faces, mostly of metals, r²SCAN+rVV10's median error is 26% (0.08 eV), more often too high than too low, which misses our mark of 20%. Between cases that share an adatom or a substrate and differ by over 0.1 eV, it has the right order in 169 of 186 pairs, with a mean error of 47% of the mean difference. The measurements have errors too, and those of different laboratories sometimes differ severalfold. On the 67 that all three have, the median errors are 25% in r²SCAN+rVV10, 26% in PBEsol and 19% in RPBE.", "Against 26 measured adsorption energies of metal atoms, nearly all on metals, r²SCAN+rVV10's median error is 26% (0.53 eV; always guessing the measured median gives 15%), and it binds too strongly in 21. That misses our mark of 10%.", "A harder search from other starts, begun on another potential, was made for 24 random cases of this sort. It changed none of 31 barriers by over 0.03 eV, and 2 more had a value in only one of the searches. Rearranged structures are only met by chance, and it met one over 0.1 eV below the usual search's lowest in 1 of those cases. In one its lowest site was 1.6 eV (20%) higher.", "In 15 random cases on flat metals, two more layers with a finer k-mesh and more vacuum changed barriers by a mean of 0.01 eV (2% of their mean size) and at most 0.03 eV, and adsorption energies by a mean of 0.04 eV (1% or less of their mean size) and at most 0.14 eV. In 1 case the larger cell gave no barrier. In one more the two cells' lowest sites were unlike structures, 2.8 eV apart.", "In 11 random cases on flat metals, a wider cell changed barriers by a mean of 0.01 eV (3% of their mean size) and at most 0.07 eV, and adsorption energies by a mean of 0.04 eV (1% of their mean size) and at most 0.11 eV. In one more the two cells' lowest sites were unlike structures, 1.1 eV apart."], "meanings": "An adsorption energy is from the clean slab and the free atom, and is negative where the atom binds. A barrier for hopping is the highest saddle on the lowest route that was found from the adatom's lowest site to a copy of it, less that site's energy. A structure counts as rearranged, and not as a site, if an atom of the slab has left its place, or if the adatom lies over 2 Å below where it would touch the slab from above (by covalent radii).", "energies_eV": {"barrier for hopping, in the easiest direction": {"r²SCAN+rVV10": 0.421, "PBEsol": 0.442, "RPBE": 0.38}, "adsorption energy": {"r²SCAN+rVV10": -4.481, "PBEsol": -5.21, "RPBE": -4.094}}, "agreement_between_methods": ["The barrier for hopping spans 0.062 eV among these 3 methods, or 15% of their mean size.", "The adsorption energy spans 1.116 eV among these 3 methods, or 24% of their mean size.", "They agree on the sign of each energy that more than one of them gives."], "rates_per_second": {"about": "At 25, 100, 250 and 400 °C, for crossing one copy of that saddle from the site that its barrier counts from, by transition-state theory with no tunnelling or recrossing. Every method takes r²SCAN+rVV10's prefactors, which treat the adatom alone, on a held slab, as a quantum harmonic oscillator. The prefactors haven't been checked against measurements, and an error of 0.1 eV in a barrier changes a rate 49-fold at 25 °C and 5.6-fold at 400 °C.", "hopping, in the easiest direction": {"prefactor": "1.4e12, 1.4e12, 1.4e12, 1.4e12 (from vibrations of 1.5, 3.9 and 6.5 THz at the site, and 3.8 and 6.9 THz across the saddle)", "r²SCAN+rVV10": "1.1e5, 2.9e6, 1.2e8, 9.9e8", "PBEsol": "4.7e4, 1.5e6, 7.8e7, 6.9e8", "RPBE": "5.3e5, 1.0e7, 3.1e8, 2.0e9", "fastest_over_slowest": "11, 6.9, 4, 2.9"}}, "routes_in_r²SCAN+rVV10": {"barrier for hopping, in the easiest direction": "Routes of this height span the whole plane. On the corrected potential one of them has 1 move, of 2.7 Å, and advances by (-0.9, 2.6) Å."}, "sites_and_saddles_in_r²SCAN+rVV10": {"lowest site": {"place": "a long bridge (the lattice's own site)", "nearest_neighbours_A": "2 Mo at 2.38, 2 Mo at 2.78", "height_over_the_clean_slab's_outermost_atom_A": 1.74, "most_displaced_atom_of_the_slab": "Mo, by 0.07 Å", "adatom's_Bader_charge_e": -0.4, "adatom's_Hirshfeld_moment_muB": 0.0, "change_in_the_work_function_eV": -0.14, "atoms_around_the_adatom_A": "Ni 0.00 0.00 0.00; Mo -0.94 -1.34 -1.73; Mo 0.94 1.33 -1.73; Mo -1.79 1.27 -1.70; Mo 1.79 -1.27 -1.70; Mo 0.00 0.00 -3.87"}, "saddle of the hop": {"energy_over_the_lowest_site_eV": 0.421, "place": "a short bridge", "nearest_neighbours_A": "2 Mo at 2.33", "height_over_the_clean_slab's_outermost_atom_A": 1.82, "most_displaced_atom_of_the_slab": "Mo, by 0.09 Å", "adatom's_Bader_charge_e": -0.36, "adatom's_Hirshfeld_moment_muB": 0.0, "change_in_the_work_function_eV": -0.14, "adatom's_rough_share_of_the_motion_along_the_path": 0.97, "atoms_around_the_adatom_A": "Ni 0.00 0.00 0.00; Mo -1.45 -0.01 -1.82; Mo 1.45 0.01 -1.82; Mo 0.44 2.54 -1.77; Mo -0.44 -2.54 -1.77; Mo 2.27 -2.56 -1.79; Mo -2.27 2.56 -1.79; Mo -0.45 1.29 -3.95; Mo 0.45 -1.29 -3.95"}}, "clean_surface": {"work_function_eV": {"r²SCAN+rVV10": 4.75, "PBEsol": 4.72, "RPBE": 4.43}, "top_layer's_d_band_centre_from_the_Fermi_level_eV": {"r²SCAN+rVV10": {"Mo": -0.22}}}, "free_atom": {"moment_muB": {"r²SCAN+rVV10": 2.0, "PBEsol": 2.0, "RPBE": 2.0}}, "run_times": ["r²SCAN+rVV10 relaxation of a bulk metal in the DFT code (1 atoms): 9 s on 8 vCPUs (AMD EPYC).", "r²SCAN+rVV10 relaxation of a clean slab (64 atoms): 388 s on 16 vCPUs (AMD EPYC).", "search for sites and paths on the learned potential PET-OMat-S v1.0.0 (65 atoms): 47 s on 8 vCPUs (Intel Xeon).", "r²SCAN+rVV10 single points that steer the search in the DFT code, 3 runs (65 atoms): 62 to 796 s each on 16 vCPUs (AMD EPYC 9755, Intel Xeon, Intel Xeon 6975P-C).", "search for sites and paths on the learned potential PET-OMat-S v1.0.0, corrected to the DFT points so far, 2 runs (65 atoms): 99 to 148 s each on 8 vCPUs (AMD EPYC, Intel Xeon).", "r²SCAN+rVV10 points that settle a minimum, and its search for lower states, in the DFT code (65 atoms): 623 s on 16 vCPUs (AMD EPYC).", "r²SCAN+rVV10 points that settle a saddle, and its search for lower states, in the DFT code (65 atoms): 647 s on 16 vCPUs (AMD EPYC).", "r²SCAN+rVV10 single point of a clean slab, with the search for lower states, in the DFT code (64 atoms): 464 s on 16 vCPUs (AMD EPYC).", "r²SCAN+rVV10 states of a free atom in the DFT code (1 atoms): 150 s on 8 vCPUs (AMD EPYC).", "r²SCAN+rVV10 single points for the adatom's vibrations in the DFT code, 2 runs (65 atoms): 232 to 645 s each on 16 vCPUs (AMD EPYC, Intel Xeon).", "PBEsol relaxation of a bulk metal in the DFT code (1 atoms): 7 s on 8 vCPUs (AMD EPYC).", "PBEsol relaxation of a clean slab, 2 runs (64 atoms): 19 to 195 s each on 16 vCPUs (AMD EPYC).", "PBEsol single point of a clean slab, with the search for lower states, in the DFT code (64 atoms): 199 s on 16 vCPUs (AMD EPYC).", "PBEsol states of a free atom in the DFT code (1 atoms): 58 s on 8 vCPUs (AMD EPYC).", "PBEsol points that settle a minimum, and its search for lower states, in the DFT code (65 atoms): 317 s on 16 vCPUs (Intel Xeon 6975P-C).", "PBEsol points that settle a saddle, and its search for lower states, in the DFT code (65 atoms): 753 s on 16 vCPUs (Intel Xeon).", "RPBE relaxation of a bulk metal in the DFT code (1 atoms): 7 s on 8 vCPUs (AMD EPYC).", "RPBE relaxation of a clean slab, 2 runs (64 atoms): 21 to 323 s each on 16 vCPUs (AMD EPYC).", "RPBE single point of a clean slab, with the search for lower states, in the DFT code (64 atoms): 215 s on 16 vCPUs (AMD EPYC).", "RPBE states of a free atom in the DFT code (1 atoms): 18 s on 8 vCPUs (AMD EPYC).", "RPBE points that settle a minimum, and its search for lower states, in the DFT code (65 atoms): 400 s on 16 vCPUs (Intel Xeon 6975P-C).", "RPBE points that settle a saddle, and its search for lower states, in the DFT code (65 atoms): 888 s on 16 vCPUs (Intel Xeon)."]}